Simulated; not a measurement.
{"formula": "CeAl", "space_group": "Cmcm", "property": "relaxed structure and formation energy", "method": {"name": "r²SCAN", "program": "dft", "known_error": "On alloys and other crystals with few anions or none in our tests, it missed measured formation enthalpies by 0.05 eV per atom and volumes by 1.5% on average."}, "notes": ["A learned potential took the relaxation's first steps, and DFT finished it. No distortion of lower symmetry was looked for, except any that an order of spins or orbitals brings, so the crystal may be unstable against one.", "The hull is built from a list of measured and predicted phases of these elements, in the same method. Most of those were relaxed by a learned potential and then loosely by DFT, which in a few left the potential's cell as it was.", "The states at the Fermi level are averaged over about 0.1 eV.", "A label such as Al1 counts that element's sites, in the structure's order.", "The formation energy is relative to fcc Ce and fcc Al.", "r²SCAN leaves the 4f electron of trivalent Ce at the Fermi level, which can make an insulator a metal. A partly filled 4f shell has several states in r²SCAN, and a calculation can end in one that is up to 0.1 eV per atom above the lowest.", "r²SCAN can give a metal moments that are too large, or that the real one lacks, and can choose the wrong order.", "The moment on Ce is the spin alone, without the orbital moment, which opposes the spin and is usually larger."], "caution": "Some of these results are doubtful; see the notes after them.", "structure": {"cell": {"a": 9.305, "b": 7.648, "c": 5.626}, "sites": [["Ce", "8g", 0.1803, 0.3348, 0.25], ["Al", "4a", 0, 0, 0], ["Al", "4c", 0, 0.6924, 0.25]], "relaxed_in": "r²SCAN", "before_relaxation": {"source": "a calculated one from the Materials Project", "space_group": "Cmcm", "cell": {"a": 9.413, "b": 7.538, "c": 5.385}, "sites": [["Ce", "8g", 0.1906, 0.3208, 0.25], ["Al", "4a", 0, 0, 0], ["Al", "4c", 0, 0.6771, 0.25]]}}, "values": {"formation_energy_eV_per_atom": -0.397, "energy_above_hull_meV_per_atom": 13, "cohesive_energy_eV_per_atom": 4.18, "band_gap_eV": 0.0, "states_at_fermi_level_per_eV_per_atom": 0.86, "unenhanced_sommerfeld_coefficient_mJ_per_K2_per_mol_of_atoms": 2.04, "density_g_per_cm3": 5.55, "volume_Å3_per_atom": 25.02, "magnetic_order": "ferromagnetic", "kind_of_order_is_decided_in_this_method": false, "net_moment_μB_per_formula_unit": 1.1, "dimensions_of_bonding": 3, "is_polar": false, "nearest_neighbours_Å": {"Al–Al": 2.74, "Ce–Al": 3.17}, "neighbours": {"Ce": "8 Al at 3.17 to 3.53 Å and 5 Ce (1 at 3.35, 2 at 3.36 and 2 at 3.78 Å)", "Al1": "4 Al (2 at 2.74 and 2 at 2.81 Å) and 8 Ce (4 at 3.37 and 4 at 3.53 Å) [icosahedron]", "Al2": "2 Al at 2.74 Å (62° apart) and 8 Ce (2 at 3.17, 2 at 3.21 and 4 at 3.28 Å)"}, "lowest_mixture_of_other_formulas": [{"formula": "Ce17Al12", "space_group": "I-43m", "share_of_atoms": 0.659, "formation_energy_eV_per_atom": -0.352, "structure_is_by_analogy": true}, {"formula": "CeAl2", "space_group": "Fd-3m", "share_of_atoms": 0.341, "formation_energy_eV_per_atom": -0.521, "structure_is_from": "the Materials Project"}], "energy_above_that_mixture_meV_per_atom": 13}, "measured": ["The measured enthalpy of formation is −0.477 ± 0.031 eV per atom, at 300 K, by direct isoperibol calorimetry, taken here to be of the form with space group Cmcm (Borzone et al., Metallurgical Transactions A, 1991).", "The measured magnetic order is antiferromagnetic, down to 1.8 K, by magnetic susceptibility, on a single crystal (Das and Thamizhavel, arXiv:1409.6079, 2014).", "The measured ordered moment of its Ce atoms is 1.72 μB, by neutron scattering, on a polycrystal (quoted by Das and Thamizhavel, arXiv:1409.6079, 2014). In Ce the orbital moment opposes the spin and is often the larger, so the measured moment can't be compared with a calculated spin, and any nearness of the two is chance.", "The measured Néel temperature is 10 K, by susceptibility and heat capacity, on a single crystal (Das and Thamizhavel, arXiv:1409.6079, 2014).", "A measured enthalpy of formation is usually for about 298 K, and from the elements in their standard states. It includes zero-point motion and the heat that the compound and its elements take up from 0 K, which a calculated formation energy leaves out.", "A real order can be non-collinear, or repeat over a longer distance than any of the few arrangements that are calculated.", "An ordered moment that is measured by neutrons includes the orbital part, and in an antiferromagnet is lowered by zero-point fluctuations of the spins, while a calculated one is the spin within a sphere.", "Measured: density 5.43 g/cm³ (AlCe type, from lattice constants).", "Measured: density 5.411 g/cm³ (rhombic, X-ray density).", "Measured: formation enthalpy -92 kJ/mol, or -0.477 eV per atom (give or take 0.031, at 300 K, by direct isoperibol calorimetry).", "Measured: formation enthalpy -92.01 kJ/mol (powder, 300 K, direct isoperibol calorimetry).", "Measured: saturation moment per atom 0.8 μB (in a saturating field, 2 K, magnetisation at 140 kOe)."], "notes_on_the_results": {"notes": ["Opposed spins lay about as low or lower in the rougher runs, and that order may not have been relaxed in the structure by which parallel spins then gained, so the kind of order isn't decided.", "Another structure of this formula, one built by analogy with a form of SmAl, in space group Pbcm, lies 3 meV per atom below the crystal, which counts as a tie, and has nearly the same volume.", "A distortion to a lower symmetry shifts atoms by up to 0.01 Å, which is averaged out in the structure that is given."]}, "run_times": {"relaxation_and_ground_state": ["r²SCAN single point, 12 runs (8 atoms): from 24 s (240 k-points, light settings) to 8.7 min (240 k-points, spin-polarised, light settings) on 4 vCPUs (AMD EPYC), summing to 28 min.", "r²SCAN single point, 24 runs (spin-polarised): from 27 s (16 atoms, 120 k-points, light settings) to 61 min (32 atoms, 128 k-points) on 16 vCPUs (AMD EPYC), summing to 3.1 h.", "r²SCAN single point (32 atoms, 72 k-points, spin-polarised, light settings): 61 min on 32 vCPUs (Intel Xeon).", "r²SCAN relaxation (8 atoms, 200 k-points, spin-polarised, 7 steps): 88 s on 16 vCPUs (AMD EPYC).", "r²SCAN relaxation, 3 runs (32 atoms, spin-polarised): from 71 min (48 k-points, 8 steps) to 2.4 h (128 k-points, 5 steps) on 32 vCPUs, summing to 5.2 h.", "r²SCAN relaxation, with its SCF unconverged, 7 runs (32 atoms, spin-polarised): from 4.6 min (48 k-points) to 53 min (128 k-points) on 16 vCPUs (AMD EPYC), summing to 2.6 h.", "r²SCAN single point, with its SCF unconverged (32 atoms, 72 k-points, spin-polarised, light settings): 12 min on 16 vCPUs (AMD EPYC).", "r²SCAN relaxation, out of memory, 2 runs (32 atoms, 128 k-points, spin-polarised): 4 to 5 s each on 32 vCPUs (AMD EPYC).", "r²SCAN single point with band energies (8 atoms, 448 k-points, bands at 348 k-points, spin-polarised): 6.9 min on 16 vCPUs (AMD EPYC).", "Together these used 298 vCPU-hours."]}}